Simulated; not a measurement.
{"formula": "BaLaAgTeSe2", "space_group": "Cmcm", "property": "Bader charges", "method": {"name": "r²SCAN+rVV10, with Bader's analysis of the density", "program": "our DFT code", "known_error": "In our tests on over 100 crystals, our DFT code's and VASP's mean charges of an element differed by 0.01 e in the median, and by about 0.3 e at most, in perchlorates, where our DFT code's match a calculation with all the electrons."}, "notes": ["A Bader charge is not an oxidation state: in a salt it's usually smaller, and in an alloy it also counts how the atoms share the space.", "Our own script averages the atoms' charges, and gives any maximum of the density on a bond between two like atoms of a non-metal or metalloid to those atoms.", "The values leave out spin–orbit coupling.", "The remaining notes are on the crystal's structure and ground state.", "r²SCAN+rVV10 puts Cu's and Ag's filled d levels too high, so such a compound's gap is typically 0.6 to 1.1 eV too narrow, and can close.", "With spin–orbit coupling a gap in r²SCAN+rVV10 is usually too narrow, so it needn't be nearer the real one than the gap without."], "structure": {"cell": {"a": 4.412, "b": 14.653, "c": 11.638}, "sites": [["Ag", "4c", 0, 0.4765, 0.25], ["Ba", "4c", 0, 0.7719, 0.25], ["La", "4a", 0, 0, 0], ["Te", "4c", 0, 0.0933, 0.25], ["Se", "8f", 0, 0.3677, 0.0677]], "relaxed_in": "r²SCAN+rVV10", "starting_structure": "a calculated one from the Open Quantum Materials Database"}, "values": {"mean_charges_e": {"Ag": 0.04, "Ba": 1.46, "La": 1.81, "Te": -0.97, "Se": -1.17}, "mean_basin_volumes_Å3": {"Ag": 21.6, "Ba": 28.6, "La": 22.2, "Te": 40.4, "Se": 37.6}}, "ground_state": {"method": "r²SCAN+rVV10", "program": "our DFT code", "energy_above_hull_meV_per_atom": 40, "magnetic_order": "none"}, "run_times": {"this_property": ["Our DFT code, r²SCAN+rVV10 single point with Bader charges (12 atoms, 120 k-points): 61 s on 4 vCPUs (AMD EPYC)."]}}